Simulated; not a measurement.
{"formula": "Mg2B25", "space_group": "P-4n2", "property": "surface energy and work function", "of": {"face": "(1 1 0)", "terminations": ["MgB2, with 2 B at 0.59 Å beneath it as cut", "2 B, with 2 B at 0.56 Å and 2 B at 1.00 Å beneath it as cut"]}, "method": {"name": "r²SCAN on a slab", "program": "dft", "known_error": "In our r²SCAN tests on four faces of Fe and Ni, work functions were 0.25 to 1.0 eV too low, and Fe's mean surface energy matched measurement; other magnets' are untested."}, "notes": ["The slab was started in the crystal's magnetic order, and no other was tried at the face.", "The surface stress is rough: in our test on one face of a metal, it went from 0.8 to 1.9 N/m with the mesh and the thickness.", "The cut breaks 34.0 B–B (1.75 to 2.05 Å) and 12.4 Mg–B (2.13 to 2.47 Å) bonds per nm², for the two new faces together.", "The slab's two sides differ, so its energy and stress are their means, and any pair of numbers is in the order of the terminations.", "The slab is bare and stoichiometric. A learned potential (PET-OMat) chose its cut and starting positions, from which r²SCAN relaxed it, with its middle held. A reconstruction may have been missed, and no other thickness was tried.", "The remaining notes are on the crystal's structure and ground state.", "r²SCAN can give a metal moments that are too large, or that the real one lacks, and can choose the wrong order."], "caution": "The crystal's structure or ground state is in some doubt; see the notes after the results.", "structure": {"cell": {"a": 9.063, "c": 5.051}, "sites": [["Mg", "2a", 0, 0, 0], ["Mg", "2c", 0, 0.5, 0.25], ["B", "2b", 0, 0, 0.5], ["B", "8i", 0.0773, 0.2407, 0.9149], ["B", "8i", 0.0807, 0.3264, 0.5983], ["B", "8i", 0.0921, 0.7694, 0.0878], ["B", "8i", 0.0997, 0.6921, 0.4154], ["B", "8i", 0.1211, 0.1343, 0.619], ["B", "8i", 0.2371, 0.2527, 0.4156]], "relaxed_in": "r²SCAN", "starting_structure": "a guess, made by putting other elements into another crystal's structure, and relaxing or resizing it with learned potentials", "slab": {"atoms": 108, "thickness_A": 12.8, "surface_cell": {"a": 5.05, "b": 12.82, "gamma": 90.0}}}, "values": {"mean_surface_energy_J_per_m2": 2.85, "work_function_eV": [3.94, 4.66], "mean_tensile_surface_stress_averaged_over_directions_N_per_m": -0.2, "outer_atoms_move_out_from_slab_middle_A": [{"B": {"least": -0.41, "greatest": -0.06}, "Mg": {"least": -0.16, "greatest": 0.22}}, {"B": {"least": -0.51, "greatest": -0.32}}]}, "ground_state": {"method": "r²SCAN", "program": "dft", "energy_above_hull_meV_per_atom": 0, "magnetic_order": "ferromagnetic", "kind_of_order_is_decided_in_this_method": false}, "notes_on_the_results": {"notes": ["Another cut of this face gives 2.8 J/m², as the mean of its two sides.", "The remaining notes are on the crystal's structure and ground state.", "The magnetic order is undecided, since a rougher run with opposed spins, which are slight within the atomic spheres, ended near or below parallel spins and wasn't followed up."]}, "run_times": {"this_property": ["The learned potential PET-OMat, first guess at the structure, which DFT may not use (54 atoms): 22 s on 4 vCPUs (AMD EPYC).", "The learned potential PET-OMat, screening and relaxations of candidate slabs, 6 runs: from 7 s (at most 96 atoms) to 7.3 min (at most 200 atoms, 6 faces) on 16 vCPUs, summing to 14 min.", "r²SCAN relaxation in a fixed cell, 6 runs (spin-polarised, cell with vacuum): from 4.3 min (162 atoms, 16 k-points, 7 steps) to 13 min (108 atoms, 24 k-points, 14 steps) on 16 vCPUs (AMD EPYC), summing to 52 min.", "r²SCAN single point, 8 runs (spin-polarised): from 1.7 min (54 atoms, 468 k-points) to 7.6 min (108 atoms, 66 k-points, cell with vacuum) on 16 vCPUs (AMD EPYC), summing to 40 min.", "r²SCAN single point with band energies (108 atoms, 66 k-points, bands at 22 k-points, spin-polarised, cell with vacuum): 8.7 min on 16 vCPUs (AMD EPYC).", "Together these used 31 vCPU-hours.", "These runs were for 5 cuts of its faces together."]}}